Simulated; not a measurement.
{"formula": "Fe2(TeO3)3", "space_group": "Pnma", "property": "refractive index and optical absorption", "method": {"name": "r²SCAN+U by independent particles, moved to HSE06's gap, without excitons, local fields, phonons or spin–orbit coupling", "program": "dft", "known_error": "We have no test on magnets, and in our tests on 54 other crystals with direct gaps over 1.2 eV, it missed the refractive index measured below the gap by 3% on average."}, "notes": ["In a magnet one shift for all transitions is crude, and those within an ion's own shell, which colour many such crystals, are missing. If p, d or f levels of Te form a band edge, spin–orbit coupling mixes them, which can brighten a weak or forbidden transition, though not one that parity forbids, and can shrink the spread between polarisations.", "The onsets share the error of HSE06's gap. In our tests on 44 magnetic insulators of 3d metals, HSE06 missed the measured gap, mostly an edge of absorption, by 0.7 eV on average, and was usually too wide.", "Coordinates of k are in the reciprocal axes of the conventional cell.", "The remaining notes are on the crystal's structure and ground state.", "In our tests on oxides, the gap in r²SCAN with a U missed measured ones by 0.5 eV on average, and was about as often too wide as too narrow.", "r²SCAN+U can choose the wrong magnetic order, or give one to a crystal that really has none."], "structure": {"cell": {"a": 9.577, "b": 7.555, "c": 11.127}, "sites": [["Fe", "8d", 0.2261, 0.0556, 0.0579], ["Te", "4c", 0.0375, 0.25, 0.4893], ["Te", "4c", 0.0348, 0.25, 0.8372], ["Te", "4c", 0.3891, 0.25, 0.3209], ["O", "4c", 0.08, 0.25, 0.0069], ["O", "4c", 0.2587, 0.25, 0.1888], ["O", "4c", 0.3488, 0.25, 0.9622], ["O", "8d", 0.0933, 0.5647, 0.1568], ["O", "8d", 0.0972, 0.0661, 0.5934], ["O", "8d", 0.1983, 0.5645, 0.9031]], "relaxed_in": "r²SCAN+U (U = 2.5 eV on Fe)", "starting_structure": "a calculated one from the Materials Project"}, "values": {"refractive_index_at_long_wavelengths": 2.12, "electronic_permittivity": 4.48, "refractive_index_at_589_nm": 2.2, "refractive_index_at_589_nm_by_polarisation": {"along a": 2.19, "along b": 2.25, "along c": 2.17}, "birefringence_at_long_wavelengths": 0.079, "birefringence_at_589_nm": 0.081, "abbe_number": 16, "onset_of_direct_absorption_at_1_per_μm_eV": 3.38, "onset_above_band_gap_eV": 0.23, "onset_of_direct_absorption_at_10_per_μm_eV": 3.81, "direct_absorption_at_589_nm_per_μm": 0, "efficiency_of_an_ideal_solar_cell_0.5_μm_thick_by_direct_absorption_percent": 1.7}, "ground_state": {"method": "r²SCAN+U", "program": "dft", "energy_above_hull_meV_per_atom": 5, "magnetic_order": "antiferromagnetic"}, "notes_on_the_results": {"notes": ["Every transition is moved up by 0.85 eV, which makes the least direct gap 3.32 eV, as in HSE06. The band gap in HSE06 is 3.16 eV, and without phonons nothing is absorbed between the two.", "The transition across r²SCAN+U's least direct gap, at the zone-boundary point k = (0, 0.5, 0.5), is forbidden or nearly so: its Kane energy 2|p|²/m is under 0.01 eV. The first transition at that point whose mean Kane energy is 1 eV or more lies 2.06 eV higher.", "Some polarisation reaches 1 per μm at 3.37 eV, and at 3.48 eV all of them do, a spread of 0.11 eV. By axis, it is first reached at 3.38 eV along a, 3.48 eV along b and 3.37 eV along c.", "Up to 10 eV, the mean ε₂, smoothed by 0.1 eV, has a peak of 5.3 at 7.2 eV.", "Sunlight (AM1.5G) offers 1.2 mA/cm² above the band gap of 3.16 eV, of which a film 500 nm thick on a mirror, with no reflection at its front, absorbs 0.6 by direct transitions. With only the radiative loss of a perfect absorber with that gap, a film's efficiency would be 1.7%."]}, "run_times": {"this_property": ["HSE06 single point with band energies (56 atoms, 8 k-points, bands at 5 k-points, spin-polarised): 2.7 min on 32 vCPUs (AMD EPYC).", "r²SCAN+U single point with independent-particle optics (56 atoms, 54 k-points, 478 bands, k·p interpolation between the k-points, spin-polarised): 6.4 min on 16 vCPUs (AMD EPYC).", "r²SCAN+U single point with independent-particle optics (56 atoms, 54 k-points, 1 k-point for the optics, 120 empty bands, spin-polarised): 6.8 min on 16 vCPUs (AMD EPYC).", "Together these used 4.9 vCPU-hours."]}}